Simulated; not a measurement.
{"material": "amorphous In₂Ti₂O₇ on GaN", "family": "amorphous insulators on GaN and silicon carbide", "design": {"channel": "GaN", "host": "Ti", "guest": "In", "share": 0.5, "nitrogen": 0}, "what": "one cell of amorphous In₂Ti₂O₇", "formula": "In20Ti20O70", "method": "Quenched from the melt with the learned potential PET-MAD, which also gave the vibrations, and relaxed with its cell in r²SCAN (our DFT code). The gap with vibrations is from one snapshot, so its difference from the gap at rest is noisy. A gap is at Γ. It passes over one filled level for every 20 anions, and up to as many empty ones that are spread over fewer than ten atoms. The optical permittivity is from r²SCAN in VASP.", "check_against_measurements": {"summary": "Barriers for holes were compared with 18 photoemission values from three groups, mostly of simple oxides on GaN. A change of insulator within one group's values was 0.63 eV off, against 1.03 eV for predicting no change, but among the metal oxides alone it was hardly better than predicting no change. Barriers for electrons failed the same check (1.6 eV off, no better than no change), and oxynitrides, the interface's own dipole and the other properties are unchecked.", "properties": {"barrier for holes": {"bar": "missed, with an error in a change of 0.63 eV, where 0.5 was allowed and predicting no change gives 1.03", "least_change_taken_as_resolved": "0.65 eV"}}, "failed": {"barrier for electrons": "an error in a change of 1.63 eV, against a bar of 0.50 and 1.60 for predicting no change"}}, "known_limit": "Against 12 measured cases on GaN and SiC, ten of this method's conduction edges were within about 0.8 eV, as often high as low. MgO's was about 3 eV too low, and that of an oxide of Al and Ti 1.5 eV too high. So a change in the barrier for electrons between insulators was no better than predicting none.", "caveats": ["By our own rule, a cell is partly crystallised if its cations' strongest Bragg peak is over half a perfect crystal's. Glassy ones have 0.15 to 0.4 of it, and some lie between.", "The hybrid's gaps of these glasses can miss those of real films by about 2 eV either way. Silica's is 9.9 eV against a measured 8.9 (Afanas'ev and Stesmans, 2000), and MgO's barriers on GaN are 2.3 eV for holes and 0.1 for electrons, against a measured 1.2 and 2.8 (Supardan and colleagues, 2019)."], "quench_ps": 15.3, "partly_crystallised": false, "density_g_cm3": 5.118, "optical_permittivity_zz": 4.608, "gap_ev": {"r2scan": 3.068, "hse06": 4.125, "dielectric_dependent_pbe0": 4.563, "dielectric_dependent_pbe0_with_vibrations": 4.554}, "cations": {"In": {"anions_around": 5.45, "median_bond_angstrom": 2.141}, "Ti": {"anions_around": 5.4, "median_bond_angstrom": 1.915}}, "largest_force_left_ev_angstrom": 0.044, "structure_from_learned_potential": {"lattice_angstrom": [[11.238, 0.0, 0.0], [0.0, 11.238, 0.0], [0.0, 0.0, 11.238]], "sites_fractional": [["O", 0.2155, 0.9241, 0.69], ["O", 0.1148, 0.242, 0.2471], ["O", 0.2308, 0.8838, 0.0184], ["O", 0.4027, 0.2119, 0.3197], ["O", 0.3688, 0.8979, 0.3746], ["In", 0.6371, 0.123, 0.6156], ["O", 0.1208, 0.2757, 0.7773], ["O", 0.37, 0.6209, 0.3507], ["O", 0.5304, 0.5835, 0.1842], ["Ti", 0.7351, 0.1055, 0.1985], ["O", 0.8649, 0.1977, 0.1328], ["In", 0.6922, 0.628, 0.4216], ["O", 0.9478, 0.1223, 0.3773], ["O", 0.8887, 0.9312, 0.8979], ["In", 0.4441, 0.2101, 0.1113], ["O", 0.8235, 0.167, 0.5991], ["In", 0.1865, 0.6308, 0.3561], ["Ti", 0.5572, 0.2313, 0.3717], ["In", 0.1453, 0.7168, 0.0491], ["Ti", 0.1308, 0.4007, 0.1668], ["In", 0.2377, 0.1942, 0.385], ["O", 0.8716, 0.8513, 0.6735], ["O", 0.5437, 0.58, 0.533], ["In", 0.177, 0.4337, 0.9], ["O", 0.1573, 0.0169, 0.3057], ["O", 0.2364, 0.4561, 0.2757], ["O", 0.5889, 0.769, 0.3791], ["O", 0.1617, 0.5327, 0.055], ["O", 0.9857, 0.3878, 0.6391], ["O", 0.0426, 0.8682, 0.4852], ["O", 0.0368, 0.0966, 0.6411], ["In", 0.2987, 0.9088, 0.1958], ["O", 0.3652, 0.4287, 0.885], ["O", 0.0359, 0.5523, 0.4142], ["O", 0.7119, 0.2559, 0.2939], ["O", 0.5694, 0.2812, 0.5345], ["Ti", 0.9403, 0.4978, 0.5262], ["Ti", 0.4183, 0.491, 0.2673], ["Ti", 0.4857, 0.4289, 0.5511], ["O", 0.834, 0.658, 0.8631], ["Ti", 0.5197, 0.8051, 0.741], ["O", 0.7322, 0.9599, 0.2689], ["O", 0.2639, 0.0866, 0.5375], ["O", 0.7872, 0.5447, 0.567], ["O", 0.57, 0.1169, 0.2072], ["Ti", 0.1988, 0.3599, 0.6375], ["O", 0.3718, 0.1926, 0.9333], ["In", 0.6973, 0.5258, 0.7377], ["Ti", 0.9525, 0.2172, 0.5054], ["O", 0.5849, 0.0805, 0.4436], ["O", 0.9698, 0.7113, 0.1071], ["O", 0.4081, 0.6673, 0.9807], ["O", 0.5226, 0.4256, 0.7175], ["Ti", 0.2634, 0.896, 0.8567], ["In", 0.219, 0.9157, 0.4858], ["O", 0.5524, 0.1678, 0.7778], ["Ti", 0.9504, 0.3317, 0.7953], ["Ti", 0.4404, 0.5728, 0.8603], ["In", 0.8629, 0.5827, 0.0359], ["O", 0.8438, 0.7458, 0.4], ["O", 0.9018, 0.1766, 0.8731], ["O", 0.3002, 0.0907, 0.1252], ["Ti", 0.1905, 0.0975, 0.6889], ["Ti", 0.7773, 0.7952, 0.8127], ["O", 0.6652, 0.7177, 0.7114], ["Ti", 0.2134, 0.1444, 0.0007], ["O", 0.2011, 0.0557, 0.8569], ["O", 0.7621, 0.5063, 0.3047], ["O", 0.513, 0.4087, 0.3713], ["Ti", 0.8334, 0.3788, 0.262], ["In", 0.437, 0.7356, 0.4793], ["O", 0.4905, 0.8684, 0.6047], ["O", 0.1905, 0.5019, 0.724], ["In", 0.1729, 0.6813, 0.6832], ["O", 0.1801, 0.7448, 0.8525], ["O", 0.9753, 0.4346, 0.1891], ["O", 0.8987, 0.3531, 0.4249], ["In", 0.5826, 0.456, 0.063], ["In", 0.7622, 0.2721, 0.9666], ["Ti", 0.0355, 0.0953, 0.2359], ["In", 0.5575, 0.7426, 0.0742], ["In", 0.5512, 0.9397, 0.3222], ["In", 0.5912, 0.0201, 0.8927], ["O", 0.3241, 0.4191, 0.5442], ["O", 0.1244, 0.2755, 0.5104], ["O", 0.5799, 0.2862, 0.9842], ["O", 0.4279, 0.9182, 0.8442], ["In", 0.8832, 0.0344, 0.7277], ["O", 0.9834, 0.4392, 0.9044], ["O", 0.7341, 0.7076, 0.115], ["Ti", 0.9319, 0.7778, 0.5381], ["O", 0.1894, 0.7595, 0.2264], ["O", 0.768, 0.4266, 0.0789], ["O", 0.3191, 0.247, 0.7012], ["O", 0.6966, 0.9899, 0.7375], ["In", 0.8471, 0.8088, 0.2205], ["O", 0.42, 0.3875, 0.1347], ["O", 0.1778, 0.301, 0.0331], ["O", 0.4125, 0.6809, 0.736], ["O", 0.0642, 0.0908, 0.0534], ["Ti", 0.4371, 0.2816, 0.8123], ["O", 0.7224, 0.0749, 0.0204], ["O", 0.0, 0.6489, 0.616], ["Ti", 0.9082, 0.0464, 0.0091], ["O", 0.5997, 0.5562, 0.9034], ["O", 0.9204, 0.975, 0.1598], ["O", 0.4818, 0.8897, 0.1506], ["O", 0.7849, 0.3707, 0.7983], ["O", 0.6345, 0.8338, 0.9044], ["O", 0.2474, 0.7267, 0.5216]]}, "structure_after_r2scan": {"lattice_angstrom": [[11.461, -0.17, -0.098], [-0.17, 11.175, 0.169], [-0.098, 0.169, 11.085]], "sites_fractional": [["O", 0.2226, 0.9253, 0.6807], ["O", 0.1314, 0.2285, 0.2572], ["O", 0.2297, 0.88, 0.0158], ["O", 0.4088, 0.2178, 0.3217], ["O", 0.3745, 0.896, 0.3718], ["In", 0.6359, 0.1131, 0.6164], ["O", 0.112, 0.3004, 0.7874], ["O", 0.3766, 0.6116, 0.3581], ["O", 0.5454, 0.5869, 0.1917], ["Ti", 0.7269, 0.1076, 0.1937], ["O", 0.8581, 0.194, 0.1236], ["In", 0.6862, 0.6247, 0.4134], ["O", 0.9633, 0.1129, 0.386], ["O", 0.8808, 0.9387, 0.9055], ["In", 0.4342, 0.2151, 0.1178], ["O", 0.8222, 0.1599, 0.5947], ["In", 0.1957, 0.6176, 0.3597], ["Ti", 0.5632, 0.2319, 0.3685], ["In", 0.1422, 0.712, 0.0483], ["Ti", 0.1363, 0.3871, 0.1704], ["In", 0.2542, 0.2573, 0.4029], ["O", 0.8672, 0.861, 0.6758], ["O", 0.5452, 0.5757, 0.5407], ["In", 0.1762, 0.4451, 0.9031], ["O", 0.149, 0.9782, 0.2939], ["O", 0.2456, 0.4343, 0.2893], ["O", 0.5872, 0.7692, 0.3871], ["O", 0.1698, 0.5284, 0.0669], ["O", 0.957, 0.3909, 0.6408], ["O", 0.0476, 0.8663, 0.5017], ["O", 0.0374, 0.1014, 0.6487], ["In", 0.3039, 0.9007, 0.1917], ["O", 0.3574, 0.4254, 0.8742], ["O", 0.0481, 0.5415, 0.4248], ["O", 0.7134, 0.2611, 0.286], ["O", 0.5744, 0.2748, 0.5345], ["Ti", 0.9271, 0.4946, 0.5146], ["Ti", 0.4299, 0.4925, 0.2688], ["Ti", 0.4922, 0.4199, 0.5531], ["O", 0.8218, 0.6617, 0.8525], ["Ti", 0.5185, 0.81, 0.7408], ["O", 0.7276, 0.9578, 0.2565], ["O", 0.2504, 0.0976, 0.5188], ["O", 0.7784, 0.5441, 0.5629], ["O", 0.5655, 0.1215, 0.2047], ["Ti", 0.2028, 0.3608, 0.6533], ["O", 0.3715, 0.1864, 0.9392], ["In", 0.6969, 0.5373, 0.7344], ["Ti", 0.956, 0.2099, 0.511], ["O", 0.5933, 0.079, 0.4385], ["O", 0.9712, 0.7069, 0.104], ["O", 0.4113, 0.6585, 0.9827], ["O", 0.5206, 0.4112, 0.7197], ["Ti", 0.2618, 0.8951, 0.8537], ["In", 0.2214, 0.9195, 0.4706], ["O", 0.541, 0.1593, 0.7736], ["Ti", 0.9437, 0.3483, 0.8013], ["Ti", 0.4378, 0.571, 0.8583], ["In", 0.8646, 0.583, 0.0219], ["O", 0.8425, 0.7497, 0.3974], ["O", 0.897, 0.1883, 0.8731], ["O", 0.295, 0.0855, 0.1283], ["Ti", 0.1946, 0.0916, 0.677], ["Ti", 0.7691, 0.8064, 0.8099], ["O", 0.6604, 0.7311, 0.7046], ["Ti", 0.2127, 0.1401, 0.999], ["O", 0.1989, 0.0528, 0.8529], ["O", 0.7901, 0.5158, 0.3125], ["O", 0.5296, 0.4126, 0.3706], ["Ti", 0.8384, 0.381, 0.2609], ["In", 0.4375, 0.7333, 0.4887], ["O", 0.489, 0.8804, 0.6031], ["O", 0.1941, 0.5123, 0.713], ["In", 0.154, 0.6894, 0.6715], ["O", 0.1766, 0.7423, 0.8465], ["O", 0.9839, 0.4157, 0.1915], ["O", 0.9004, 0.3436, 0.423], ["In", 0.5885, 0.4608, 0.0634], ["In", 0.751, 0.2722, 0.9644], ["Ti", 0.0468, 0.0814, 0.2454], ["In", 0.561, 0.7445, 0.0724], ["In", 0.5521, 0.9382, 0.3193], ["In", 0.5803, 0.0171, 0.8997], ["O", 0.3332, 0.3943, 0.5356], ["O", 0.1193, 0.2909, 0.5287], ["O", 0.5711, 0.294, 0.9767], ["O", 0.4229, 0.9149, 0.8447], ["In", 0.8828, 0.0423, 0.7359], ["O", 0.9845, 0.4631, 0.9069], ["O", 0.7372, 0.707, 0.104], ["Ti", 0.9243, 0.785, 0.5404], ["O", 0.2039, 0.7421, 0.2225], ["O", 0.7687, 0.4274, 0.0819], ["O", 0.308, 0.2354, 0.7113], ["O", 0.6943, 0.9894, 0.7472], ["In", 0.8493, 0.8043, 0.2133], ["O", 0.4239, 0.3966, 0.1316], ["O", 0.1855, 0.2991, 0.0353], ["O", 0.4174, 0.6807, 0.7299], ["O", 0.063, 0.0958, 0.054], ["Ti", 0.4397, 0.2764, 0.8161], ["O", 0.7111, 0.0788, 0.0175], ["O", 0.9826, 0.6494, 0.614], ["Ti", 0.9085, 0.0553, 0.0167], ["O", 0.5955, 0.5575, 0.8966], ["O", 0.9247, 0.9719, 0.1636], ["O", 0.4839, 0.8896, 0.1431], ["O", 0.782, 0.3846, 0.8083], ["O", 0.6258, 0.8318, 0.9037], ["O", 0.2487, 0.7278, 0.5168]]}, "run_times": ["r²SCAN and HSE06 on the channel's crystal in our DFT code (4 atoms): 11 s on 16 vCPUs (Intel Xeon).", "melt, quench and vibrations of the glass with PET-MAD, 6 runs (110 atoms): 2,303 to 4,123 s each on 4 vCPUs (AMD EPYC).", "r²SCAN relaxation of the glass in our DFT code, 6 runs (110 atoms): 194 to 642 s each on 16 vCPUs (AMD EPYC).", "levels of the glass in our DFT code, once with HSE06 and twice with dielectric-dependent PBE0, 6 runs (110 atoms): 297 to 494 s each on 16 vCPUs (AMD EPYC).", "melt and quench of the insulator on the channel with PET-MAD, 10 runs (287 atoms): 981 to 1,920 s each on 16 vCPUs (AMD EPYC, Intel Xeon).", "r²SCAN relaxation of the stack in our DFT code, 10 runs (377 atoms): 489 to 1,010 s each on 16 vCPUs (Intel Xeon)."]}